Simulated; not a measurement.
{"material": "amorphous SiO₂/largely crystalline HfO₂ with an oxide layer of 75% Ba and 25% Sr", "family": "dipole layers between amorphous silica and largely crystalline hafnia", "design": {"dopant": "Sr", "codopant": "Ba", "share": 75}, "added_cations_1e14_per_cm2": {"Ba": 5.44, "Sr": 1.81}, "method": "Learned potentials made this structure. NEP89 quenched the two films, and PET-MAD relaxed them, and then, with every mass set to 25 u, melted the middle of the stack at 5000 K, held it at 3200 K for 4.5 ps, cooled it to 1400 K in 9 ps and then to 100 K, and relaxed it. r²SCAN at 500 eV (PAW, Γ point, dipole correction) then relaxed it for up to 12 steps, towards 0.12 eV/Å. Atoms tagged 0 stayed where the potentials put them, and those tagged 2 moved as one body. The undoped stacks' and crystalline oxides' values were calculated beforehand in the DFT code, with the same PAW files. A threshold shift is the vacuum step of a blank, which is the same stack with a layer of HfO₂, less this stack's.", "check_against_measurements": "This method missed its check: for six elements, differences between mean shifts were 0.32 V off, where 0.25 was allowed and predicting no change gives 0.44. That supports a large change's direction, and not its size. The other quantities are unchecked. No measured shift was compared for Ba. Measured with Sr alone, in other stacks: the most negative of five caps of unknown dose (Kirsch et al., Applied Physics Letters, 2008), whose shifts were 0.25 to 0.6 V in size (Sivasubramani et al., VLSI Symposium 2007).", "limits": "There is no silicon channel, gate metal or fixed charge, and the layer was put at the interface by hand. The potentials have no explicit long-range electrostatics. PET-MAD's energies favour large dipoles more than r²SCAN's do, so it probably exaggerates differences between layers. The slab's free faces can set its gap. The melt's height is fixed by an assumed volume for each oxide, which the added thickness mostly repeats.", "note": "This is one small glass. Its step scatters from glass to glass by 0.6 to 1.2 V, depending on the layer, so only the mean of many is a prediction. A state's shares are as the DFT code divides it among the atoms, and another division would give other shares.", "zero_of_the_shifts": "The blank only adds HfO₂ to HfO₂, which should shift nothing, yet its vacuum step lies 0.26 ± 0.05 V from that of the stack with no layer, for an unknown cause. So the zero of these shifts is unsure by about that much, and those from the blank were mostly more negative than the measured ones.", "threshold_shift_of_all_cells_V": {"mean": -1.369, "standard_error": 0.078, "cells": 128, "mean_from_the_stack_with_no_layer": -1.104}, "r2SCAN": {"vacuum_step_hafnia_less_silica_eV": 1.486, "slab_gap_eV": 2.683, "highest_filled_state_shares": {"O": 0.95, "Si": 0.0, "Hf": 0.04, "Ba": 0.0, "Sr": 0.0}, "lowest_empty_state_shares": {"O": 0.64, "Si": 0.31, "Hf": 0.0, "Ba": 0.01, "Sr": 0.04}, "threshold_shift_V": -3.094, "largest_force_left_eV_per_angstrom": 0.117, "dopants": {"Ba": {"effective_coordination_number": 4.28, "oxygen_bond_angstrom": 2.611, "share_of_its_oxygens_on_Si": 0.68, "share_of_its_oxygens_on_Hf": 0.36}, "Sr": {"effective_coordination_number": 4.95, "oxygen_bond_angstrom": 2.532, "share_of_its_oxygens_on_Si": 0.64, "share_of_its_oxygens_on_Hf": 0.36}}, "Si_O_Si_bridges": 42, "oxygens_on_one_Si": 12, "O_O_bonds": 0}, "structure_from_the_learned_potentials": {"cell_angstrom": [10.5, 10.5, 30.0], "elements": "O O O Si O Si O Si O O O Si Si O Si O Si O O Si O O O Si Si O O O Si Si O Si O Si O Si O Si O Si O O Si O Si O O O O Si O O O O O O O O O O Si O Si O Si O O O O O Si O Hf Hf O Hf O O O O O O Hf O Hf Hf O Hf O Hf O O O O O Hf Hf Hf O O Hf O Hf O O O O Hf Hf O O O Hf O O O Hf O O Hf O O O Hf O O O O O O Hf O Hf O O O Hf O O Hf O O Hf O Ba Ba O O O Ba Ba O Sr O O Ba O O Sr Ba", "tags": "1110100110100011111010010000001110010101011001001011010100111100100011102221121221221211112211121112121211212121221211222122212121112122121212211111111111111111", "positions_angstrom": [[2.41, 5.98, 10.166], [3.967, 8.739, 11.686], [4.731, 0.291, 10.127], [3.048, 6.274, 8.728], [5.608, 5.463, 9.703], [3.704, 4.766, 6.262], [3.866, 1.414, 7.773], [3.562, 10.148, 11.044], [6.569, 5.226, 12.076], [5.513, 8.206, 5.648], [5.288, 7.073, 13.129], [8.765, 9.824, 6.58], [5.03, 0.634, 8.59], [2.208, 0.648, 5.824], [2.248, 0.554, 13.567], [6.169, 7.872, 10.587], [5.616, 7.035, 9.308], [6.177, 9.543, 12.862], [8.513, 1.586, 10.1], [8.962, 6.721, 6.772], [5.825, 7.084, 17.009], [8.94, 5.704, 8.051], [10.147, 10.12, 5.736], [2.418, 4.919, 11.423], [7.987, 1.631, 8.567], [7.657, 6.452, 5.801], [0.04, 3.918, 9.208], [5.44, 9.821, 7.698], [5.764, 9.775, 6.091], [8.961, 4.293, 8.848], [1.756, 1.961, 14.202], [5.518, 8.347, 12.077], [1.044, 1.499, 9.33], [3.611, 1.467, 6.172], [2.461, 5.691, 5.659], [4.71, 5.853, 17.034], [8.666, 0.412, 7.77], [8.966, 1.742, 11.659], [1.766, 6.825, 7.906], [1.087, 10.394, 9.349], [6.324, 6.992, 7.845], [8.083, 4.538, 10.177], [5.225, 5.428, 13.027], [6.371, 1.542, 8.64], [6.106, 6.777, 6.24], [9.148, 0.256, 12.305], [8.414, 3.063, 7.918], [5.112, 5.533, 5.836], [2.416, 9.786, 9.985], [1.471, 6.856, 6.297], [9.892, 8.068, 12.2], [10.477, 9.699, 10.327], [4.819, 0.511, 5.496], [3.801, 5.031, 12.236], [8.879, 8.308, 7.176], [5.826, 3.025, 10.816], [3.632, 4.993, 7.883], [3.628, 3.132, 5.85], [3.199, 10.354, 14.639], [2.222, 3.469, 10.688], [10.26, 9.6, 12.038], [5.345, 4.453, 14.246], [1.202, 9.896, 6.242], [1.726, 8.403, 5.763], [6.452, 4.433, 10.649], [1.096, 9.805, 7.847], [4.09, 7.516, 8.926], [7.354, 10.024, 5.764], [8.139, 2.575, 12.719], [3.168, 0.769, 12.154], [0.819, 2.843, 10.196], [10.402, 6.494, 6.03], [4.128, 9.35, 24.07], [9.385, 9.345, 24.082], [5.274, 0.597, 24.504], [3.15, 9.352, 20.321], [9.499, 4.111, 20.674], [0.348, 2.345, 22.686], [1.737, 9.259, 18.889], [5.6, 5.849, 22.685], [5.271, 4.1, 24.499], [4.264, 0.568, 20.434], [4.124, 5.846, 24.07], [8.13, 2.345, 22.499], [5.704, 0.553, 18.841], [1.466, 0.597, 22.968], [6.964, 4.037, 20.845], [0.426, 7.603, 19.257], [4.422, 2.337, 18.717], [8.343, 5.829, 20.419], [0.351, 9.346, 22.687], [8.126, 5.848, 22.499], [1.738, 0.62, 20.743], [6.978, 2.364, 18.815], [1.77, 2.476, 18.818], [1.46, 7.596, 22.964], [5.678, 3.953, 19.127], [3.108, 2.299, 20.334], [6.979, 7.614, 20.832], [2.834, 0.602, 24.443], [0.457, 0.54, 18.945], [0.028, 7.591, 24.497], [3.063, 5.855, 20.355], [5.27, 7.597, 24.501], [3.502, 6.097, 16.053], [7.007, 0.593, 20.789], [8.089, 0.597, 24.461], [5.734, 7.656, 19.154], [4.125, 2.346, 24.072], [9.497, 0.618, 20.463], [2.873, 5.843, 22.481], [9.499, 7.566, 20.659], [1.462, 4.095, 22.965], [2.879, 9.358, 22.482], [1.696, 4.104, 20.856], [5.606, 9.35, 22.691], [8.341, 2.315, 20.331], [4.344, 5.938, 18.674], [2.831, 4.098, 24.438], [9.382, 2.342, 24.082], [0.346, 5.844, 22.682], [4.242, 7.558, 20.598], [8.085, 7.597, 24.456], [6.716, 4.097, 22.981], [0.027, 4.094, 24.5], [4.203, 4.12, 20.53], [2.878, 2.344, 22.481], [7.004, 9.302, 18.833], [2.831, 7.599, 24.433], [0.732, 0.712, 17.011], [8.357, 9.392, 20.34], [9.668, 5.835, 18.707], [9.38, 5.843, 24.081], [4.478, 9.236, 18.716], [8.084, 4.096, 24.455], [8.134, 9.354, 22.5], [0.428, 4.087, 19.263], [0.032, 0.594, 24.502], [1.704, 7.564, 20.847], [6.72, 0.598, 22.985], [6.934, 5.774, 19.003], [5.605, 2.347, 22.692], [6.715, 7.598, 22.982], [1.641, 5.836, 18.89], [5.648, 1.866, 12.999], [9.147, 4.999, 12.986], [10.42, 2.53, 11.505], [5.526, 4.433, 17.085], [1.035, 10.104, 12.926], [5.168, 8.982, 15.413], [9.766, 1.732, 15.417], [1.136, 5.34, 12.267], [3.079, 1.288, 16.726], [9.9, 4.288, 15.207], [9.718, 2.49, 18.705], [2.009, 4.596, 14.795], [5.418, 0.536, 16.899], [9.756, 9.252, 18.772], [0.172, 7.107, 10.226], [8.004, 5.344, 16.699]]}, "structure_after_r2SCAN": {"cell_angstrom": [10.5, 10.5, 30.0], "elements": "O O O Si O Si O Si O O O Si Si O Si O Si O O Si O O O Si Si O O O Si Si O Si O Si O Si O Si O Si O O Si O Si O O O O Si O O O O O O O O O O Si O Si O Si O O O O O Si O Hf Hf O Hf O O O O O O Hf O Hf Hf O Hf O Hf O O O O O Hf Hf Hf O O Hf O Hf O O O O Hf Hf O O O Hf O O O Hf O O Hf O O O Hf O O O O O O Hf O Hf O O O Hf O O Hf O O Hf O Ba Ba O O O Ba Ba O Sr O O Ba O O Sr Ba", "tags": "1110100110100011111010010000001110010101011001001011010100111100100011102221121221221211112211121112121211212121221211222122212121112122121212211111111111111111", "positions_angstrom": [[2.499, 5.922, 10.188], [3.948, 8.678, 11.615], [4.65, 0.273, 10.1], [3.048, 6.274, 8.728], [5.576, 5.432, 9.633], [3.704, 4.766, 6.262], [3.866, 1.414, 7.773], [3.493, 10.086, 11.011], [6.51, 5.252, 11.966], [5.513, 8.206, 5.648], [5.278, 7.103, 13.089], [8.765, 9.824, 6.58], [5.03, 0.634, 8.59], [2.208, 0.648, 5.824], [2.076, 0.303, 13.482], [6.177, 7.851, 10.563], [5.61, 7.016, 9.303], [6.155, 9.624, 12.712], [8.512, 1.56, 10.084], [8.962, 6.721, 6.772], [5.466, 6.307, 16.931], [8.94, 5.704, 8.051], [10.147, 10.12, 5.736], [2.442, 4.892, 11.478], [7.987, 1.631, 8.567], [7.657, 6.452, 5.801], [0.04, 3.918, 9.208], [5.44, 9.821, 7.698], [5.764, 9.775, 6.091], [8.961, 4.293, 8.848], [1.503, 1.63, 14.193], [5.509, 8.368, 12.036], [0.988, 1.458, 9.411], [3.611, 1.467, 6.172], [2.461, 5.691, 5.659], [4.336, 5.099, 16.892], [8.666, 0.412, 7.77], [8.904, 1.717, 11.658], [1.766, 6.825, 7.906], [1.011, 10.344, 9.364], [6.324, 6.992, 7.845], [8.043, 4.499, 10.15], [5.279, 5.46, 13.042], [6.371, 1.542, 8.64], [6.106, 6.777, 6.24], [9.099, 0.228, 12.276], [8.414, 3.063, 7.918], [5.112, 5.533, 5.836], [2.328, 9.701, 9.988], [1.471, 6.856, 6.297], [9.639, 7.989, 12.105], [10.35, 9.612, 10.24], [4.819, 0.511, 5.496], [3.799, 4.951, 12.376], [8.879, 8.308, 7.176], [5.738, 3.007, 10.785], [3.632, 4.993, 7.883], [3.628, 3.132, 5.85], [2.996, 10.018, 14.496], [2.193, 3.433, 10.757], [10.092, 9.495, 11.934], [5.727, 4.663, 14.309], [1.202, 9.896, 6.242], [1.726, 8.403, 5.763], [6.393, 4.396, 10.594], [1.096, 9.805, 7.847], [4.09, 7.516, 8.926], [7.354, 10.024, 5.764], [7.977, 2.514, 12.65], [3.05, 0.679, 12.126], [0.781, 2.833, 10.246], [10.402, 6.494, 6.03], [3.72, 8.514, 23.909], [8.976, 8.509, 23.921], [4.866, -0.239, 24.343], [2.739, 8.506, 20.181], [9.091, 3.273, 20.526], [-0.06, 1.509, 22.524], [1.337, 8.395, 18.713], [5.192, 5.013, 22.524], [4.862, 3.264, 24.338], [3.833, -0.26, 20.304], [3.716, 5.01, 23.908], [7.722, 1.509, 22.338], [5.27, -0.256, 18.76], [1.057, -0.239, 22.806], [6.552, 3.202, 20.672], [-0.005, 6.747, 19.113], [3.974, 1.548, 18.625], [7.926, 5.012, 20.275], [-0.057, 8.511, 22.526], [7.718, 5.013, 22.337], [1.323, -0.241, 20.564], [6.515, 1.548, 18.658], [1.297, 1.644, 18.689], [1.052, 6.76, 22.802], [5.243, 3.154, 19.0], [2.657, 1.495, 20.206], [6.594, 6.792, 20.669], [2.426, -0.234, 24.281], [0.126, -0.392, 18.754], [-0.381, 6.755, 24.336], [2.639, 5.026, 20.204], [4.862, 6.761, 24.339], [3.183, 5.522, 15.89], [6.618, -0.219, 20.621], [7.68, -0.239, 24.299], [5.328, 6.836, 19.044], [3.717, 1.51, 23.911], [9.097, -0.149, 20.144], [2.465, 5.008, 22.319], [9.093, 6.758, 20.52], [1.054, 3.259, 22.804], [2.471, 8.522, 22.321], [1.291, 3.277, 20.686], [5.197, 8.514, 22.529], [7.915, 1.525, 20.129], [3.919, 5.128, 18.51], [2.423, 3.262, 24.277], [8.974, 1.507, 23.92], [-0.063, 5.008, 22.52], [3.841, 6.721, 20.468], [7.677, 6.762, 24.294], [6.308, 3.262, 22.82], [-0.381, 3.258, 24.338], [3.798, 3.322, 20.403], [2.47, 1.509, 22.32], [6.583, 8.498, 18.696], [2.423, 6.763, 24.271], [0.421, -0.08, 16.826], [7.956, 8.584, 20.173], [9.234, 5.042, 18.583], [8.972, 5.007, 23.92], [4.062, 8.399, 18.566], [7.676, 3.26, 24.294], [7.726, 8.519, 22.338], [-0.022, 3.287, 19.097], [-0.376, -0.242, 24.341], [1.3, 6.728, 20.676], [6.312, -0.238, 22.823], [6.494, 4.938, 18.872], [5.196, 1.511, 22.53], [6.307, 6.762, 22.821], [1.224, 4.995, 18.702], [5.554, 1.683, 12.954], [8.925, 4.907, 13.049], [10.332, 2.564, 11.531], [5.014, 3.609, 16.88], [0.955, 9.849, 12.73], [4.423, 8.257, 15.607], [9.378, 1.26, 15.632], [1.097, 5.346, 12.213], [2.739, 0.864, 16.601], [9.597, 3.893, 15.14], [9.199, 1.866, 18.342], [1.556, 4.171, 14.715], [4.962, -0.184, 16.819], [9.345, 8.389, 18.576], [0.189, 6.95, 10.343], [7.525, 4.653, 16.541]]}, "run_times": ["melt and quench of 2 cells with the learned potential PET-MAD, 64 runs (160 atoms): 3,698 to 8,943 s each on 4 vCPUs (AMD EPYC, Intel Xeon).", "r²SCAN relaxation, 128 runs (160 atoms): 133 to 767 s each on 16 vCPUs (AMD EPYC, Intel Xeon).", "HSE06 single point, 4 runs (160 atoms): 456 to 1,087 s each on 16 vCPUs (AMD EPYC, Intel Xeon)."]}